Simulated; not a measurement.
{"formula": "BaCu2V2O8", "space_group": "P-1", "property": "electric field gradients and quadrupole couplings", "method": {"name": "r²SCAN+U (U = 3 eV on Cu and 1 eV on V)", "program": "dft", "known_error": "In our tests on 74 crystals, none a known magnet or with a U, 83 quadrupole couplings lay typically 10% from the measured ones, but small ones can be far off, and in four salts with nearly degenerate d orbitals Fe's Mössbauer splittings were mostly 1.6 to 3 times too large."}, "notes": ["The gradients are for atoms at rest. Vzz is the tensor's principal value of largest size. A coupling is the size of eQVzz/h, for the isotope's tabulated quadrupole moment Q (Stone, IAEA, INDC(NDS)-0833, 2021). A site's number counts its element's sites in the structure's order.", "The gradients are those of the magnetic state, whose order, uneven filling of the orbitals or slight distortion can give a site a gradient or an asymmetry that the structure's symmetry forbids. Where it makes a site's atoms differ, the largest is given. An NQR line leaves out the hyperfine field of that order, which would split it.", "The remaining notes are on the crystal's structure and ground state.", "In our tests on ten oxides and oxychlorides of divalent Cu, the gap in r²SCAN with a U missed measured ones by 0.4 eV on average, and was from 1.0 too narrow to 0.4 too wide.", "r²SCAN+U can choose the wrong magnetic order, or give one to a crystal that really has none.", "With a U, an order of the d orbitals can distort a crystal far more than it really does."], "caution": "Some of these results are doubtful; see the notes after them.", "structure": {"cell": {"a": 4.956, "b": 5.012, "c": 7.909, "alpha": 88.3, "beta": 73.09, "gamma": 64.49}, "sites": [["Ba", "1a", 0, 0, 0], ["Cu", "2i", 0.3373, 0.8242, 0.4855], ["V", "2i", 0.1836, 0.4033, 0.2712], ["O", "2i", 0.1454, 0.7534, 0.3205], ["O", "2i", 0.1792, 0.5964, 0.6565], ["O", "2i", 0.3029, 0.3369, 0.0514], ["O", "2i", 0.4627, 0.1104, 0.3486]], "relaxed_in": "r²SCAN+U (U = 3 eV on Cu and 1 eV on V)", "starting_structure": "a calculated one from the Open Quantum Materials Database"}, "values": {"sites": {"Ba": {"Vzz_1e21_V_per_m2": -6.17, "asymmetry": 0.62, "isotope": "137Ba", "quadrupole_coupling_size_MHz": 35.2, "highest_NQR_line_MHz": 18.7}, "Cu": {"Vzz_1e21_V_per_m2": -17.4, "asymmetry": 0.09, "Vzz_axis": "at 89° to its shortest bond (to O)", "isotope": "63Cu", "quadrupole_coupling_size_MHz": 92.4, "highest_NQR_line_MHz": 46.3}, "V": {"Vzz_1e21_V_per_m2": 1.63, "asymmetry": 0.75, "isotope": "51V", "quadrupole_coupling_size_MHz": 2.06, "highest_NQR_line_MHz": 0.414}, "O1": {"Vzz_1e21_V_per_m2": 4.9, "asymmetry": 0.7, "isotope": "17O", "quadrupole_coupling_size_MHz": 3.03, "highest_NQR_line_MHz": 0.843}, "O2": {"Vzz_1e21_V_per_m2": 4.57, "asymmetry": 0.57, "isotope": "17O", "quadrupole_coupling_size_MHz": 2.83, "highest_NQR_line_MHz": 0.803}, "O3": {"Vzz_1e21_V_per_m2": 1.19, "asymmetry": 0.86, "isotope": "17O", "quadrupole_coupling_size_MHz": 0.735, "highest_NQR_line_MHz": 0.199}, "O4": {"Vzz_1e21_V_per_m2": -4.64, "asymmetry": 0.26, "isotope": "17O", "quadrupole_coupling_size_MHz": 2.87, "highest_NQR_line_MHz": 0.851}}}, "ground_state": {"method": "r²SCAN+U", "program": "dft", "energy_above_hull_meV_per_atom": 16, "magnetic_order": "antiferromagnetic"}, "notes_on_the_results": {"notes": ["By Löwdin's projections, Cu's d orbitals hold 9.24 electrons, and dxy + dx²−y² − (dxz + dyz)/2 − dz² is −0.67, with z along the axis of Vzz. These counts move charge from anions to cations, so they compare only between sites with like neighbours, and to about 0.03 electron. A positive imbalance makes Vzz more positive, but uneven p orbitals, which aren't counted, often outweigh it.", "Where the asymmetry is near 1, Vzz's sign and axis say little.", "The remaining notes are on the crystal's structure and ground state.", "The crystal's relaxation began in space group R-3 with 13 atoms in the primitive cell, and didn't keep that symmetry.", "The crystal lies 16 meV per atom above another structure of this formula, a measured one (COD 2002467) in space group I-42d.", "The electrons with a U may settle in several states, and this is the lowest that a search found in this cell."]}, "run_times": {"this_property": ["r²SCAN+U single point with electric field gradients (26 atoms, 112 k-points, spin-polarised): 75 s on 16 vCPUs (Intel Xeon).", "r²SCAN+U single point (26 atoms, 112 k-points, spin-polarised): 72 s on 16 vCPUs (Intel Xeon).", "Together these used 39 vCPU-minutes."]}}